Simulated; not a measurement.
{"formula": "C8H20Cu4N2O18P4", "space_group": "P-1", "property": "magnetic ground state among collinear orders", "method": {"name": "r²SCAN+rVV10", "program": "dft", "known_error": "On insulators without a U in our tests, it told rightly whether a magnet has a net moment or is an antiferromagnet in 124 of 135, missed measured ordered moments by 0.4 μB on average, and gave an order to 9 of 22 that really have none. Its competing phases and elements may have used any of our builds. Put on one zero, their energies agreed within 0.13 meV per atom in nine of ten, but about one magnetic run in fifty ended in another state."}, "notes": ["The moments are spins alone, and a site's is that within a sphere whose radius is about 0.4 of its atom's shortest bond.", "A label such as Cu1 counts that element's sites, in the structure's order.", "r²SCAN binds monovalent Cu in oxides too weakly against divalent Cu and the metal, by about 0.1 eV for each Cu atom in our test against measurement. So it makes Cu₂O unstable against CuO and Cu, though the real one is stable.", "Without a U, the gap in r²SCAN+rVV10 of a compound with moments on an open d shell can be several times too narrow."], "caution": "Some of these results are doubtful; see the notes after them.", "structure": {"cell": {"a": 6.251, "b": 7.887, "c": 10.754, "alpha": 87.47, "beta": 88.65, "gamma": 83.53}, "sites": [["N", "2i", 0.009, 0.1427, 0.4234], ["H", "2i", 0.0219, 0.6738, 0.928], ["H", "2i", 0.1671, 0.9733, 0.7025], ["H", "2i", 0.1832, 0.2358, 0.561], ["H", "2i", 0.2125, 0.2649, 0.1149], ["H", "2i", 0.2622, 0.6858, 0.4254], ["H", "2i", 0.2758, 0.3389, 0.7996], ["H", "2i", 0.3748, 0.8646, 0.9021], ["H", "2i", 0.3757, 0.8651, 0.3555], ["H", "2i", 0.3703, 0.0687, 0.8927], ["H", "2i", 0.4607, 0.3115, 0.5728], ["Cu", "1a", 0, 0, 0], ["Cu", "1e", 0.5, 0.5, 0], ["Cu", "2i", 0.0092, 0.3581, 0.3195], ["C", "2i", 0.0952, 0.9851, 0.6115], ["C", "2i", 0.1037, 0.1291, 0.5339], ["C", "2i", 0.3978, 0.7263, 0.371], ["C", "2i", 0.4165, 0.64, 0.2474], ["P", "2i", 0.1613, 0.6751, 0.1632], ["P", "2i", 0.4866, 0.4078, 0.2728], ["O", "2i", 0.0069, 0.4095, 0.7559], ["O", "2i", 0.0633, 0.2405, 0.1253], ["O", "2i", 0.0923, 0.8649, 0.1462], ["O", "2i", 0.2068, 0.5873, 0.0388], ["O", "2i", 0.2986, 0.6185, 0.664], ["O", "2i", 0.3022, 0.9734, 0.9307], ["O", "2i", 0.3111, 0.3421, 0.3561], ["O", "2i", 0.4188, 0.2963, 0.8336], ["O", "2i", 0.4924, 0.3322, 0.1418]], "relaxed_in": "r²SCAN+rVV10", "starting_structure": "a measured one from the Crystallography Open Database"}, "values": {"magnetic_order": "antiferromagnetic", "kind_of_order_is_decided_in_this_method": true, "net_moment_μB_per_formula_unit": 0.0, "site_moments_μB": {"N": [0.06, -0.06], "Cu1": [0.74, -0.74], "Cu2": [0.71, -0.71], "Cu3": [0.69, -0.69], "O1": [0.05, -0.05], "O3": [0.04, -0.04], "O4": [0.05, -0.05], "O5": [0.03, -0.03], "O7": [0.06, -0.06], "O9": [0.05, -0.05]}, "list_of_orders": [{"order": "the ground state's order (spins opposed in none of the Cu1–Cu3 pairs at 4.55 Å, none of the Cu3–Cu3 pairs at 4.56 Å, none of the Cu2–Cu3 pairs at 4.73 Å, all of the Cu1–Cu2 pairs at 4.75 Å and all of the Cu2–Cu3 pairs at 4.75 Å)", "energy_meV_per_magnetic_atom": -7.2}, {"order": "spins opposed in none of the Cu1–Cu3 pairs at 4.55 Å, none of the Cu3–Cu3 pairs at 4.56 Å, all of the Cu2–Cu3 pairs at 4.73 Å, none of the Cu1–Cu2 pairs at 4.75 Å and none of the Cu2–Cu3 pairs at 4.75 Å", "energy_meV_per_magnetic_atom": -7.1}, {"order": "spins opposed in all of the Cu1–Cu3 pairs at 4.55 Å, none of the Cu3–Cu3 pairs at 4.56 Å, none of the Cu2–Cu3 pairs at 4.73 Å, none of the Cu1–Cu2 pairs at 4.75 Å and all of the Cu2–Cu3 pairs at 4.75 Å", "energy_meV_per_magnetic_atom": -6.9}, {"order": "parallel spins", "energy_meV_per_magnetic_atom": 0}]}, "ground_state": {"method": "r²SCAN+rVV10", "program": "dft", "energy_above_hull_meV_per_atom": 198}, "notes_on_the_results": {"notes": ["By their coarse meshes of k-points, the list's energies can be several meV off.", "Spins are parallel out to 4.56 Å, and opposed in all of the Cu1–Cu2 pairs at 4.75 Å and in all of the Cu2–Cu3 pairs at 4.75 Å. The spins form alternating (1 −1 1) layers, 4.2 Å apart. The pairs that O bridges at over 140° are Cu–O–Cu at 4.55 Å (145°), all parallel.", "This is the lowest state found from 19 collinear starts. The list's distances and energies, per Cu, are from rougher runs with fewer k-points, on the structure relaxed from parallel spins. With the full k-points, and relaxed only where that promised a gain, this state lies 7.1 meV per Cu below parallel spins. Relaxing this order promised next to no gain, so its structure is the one to which the parallel start relaxed. The list leaves out further states, from −6.6 up."]}}